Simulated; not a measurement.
{"formula": "C12H12CdI2N2", "space_group": "C2/c", "property": "electric field gradients and quadrupole couplings", "method": {"name": "r²SCAN+rVV10", "program": "dft", "known_error": "In our tests on 74 crystals, 83 quadrupole couplings of various elements lay typically 10% from the measured ones, and within 25% four times in five, though small ones can be far off."}, "notes": ["The gradients are for atoms at rest. Vzz is the tensor's principal value of largest size. A coupling is the size of eQVzz/h, for the isotope's tabulated quadrupole moment Q (Stone, IAEA, INDC(NDS)-0833, 2021). A site's number counts its element's sites in the structure's order.", "Spin–orbit coupling is left out, which can move the gradients at and beside I. In our tests it moved some heavy elements' by next to nothing, and Bi's in Bi₂Se₃ by over half.", "Our tests had no ²H, and no ¹⁴N in a molecule. Where water or a CH₃, NH₃ or NH₄ group turns, a measured coupling is an average, and can be far smaller.", "The remaining notes are on the crystal's structure and ground state.", "The gap in r²SCAN+rVV10 is typically 20 to 30% too narrow, by our tests."], "structure": {"cell": {"a": 16.94, "b": 4.404, "c": 19.218, "beta": 98.2}, "sites": [["N", "8f", 0.0887, -0.0111, 0.3496], ["H", "8f", 0.0496, 0.2517, 0.4657], ["H", "8f", 0.0536, 0.1353, 0.8777], ["H", "8f", 0.1255, 0.1602, 0.8294], ["H", "8f", 0.1288, 0.3794, 0.0395], ["H", "8f", 0.1941, 0.0984, 0.1005], ["H", "8f", 0.2263, 0.2298, 0.3267], ["Cd", "4e", 0, 0.1266, 0.25], ["C", "8f", 0.1056, 0.331, 0.4509], ["C", "8f", 0.1329, 0.2133, 0.3915], ["C", "8f", 0.1512, 0.4584, 0.9927], ["C", "8f", 0.2046, 0.3187, 0.3731], ["C", "8f", 0.2251, 0.3574, 0.9769], ["C", "8f", 0.2502, 0.0283, 0.0847], ["I", "8f", 0.094, 0.4376, 0.6867]], "relaxed_in": "r²SCAN+rVV10", "starting_structure": "a measured one from the Crystallography Open Database"}, "values": {"sites": {"N": {"Vzz_1e21_V_per_m2": -5.88, "asymmetry": 0.36, "isotope": "14N", "quadrupole_coupling_size_MHz": 2.91, "highest_NQR_line_MHz": 2.44}, "H1": {"Vzz_1e21_V_per_m2": 2.88, "asymmetry": 0.09, "isotope": "2H", "quadrupole_coupling_size_MHz": 0.199, "highest_NQR_line_MHz": 0.154}, "H2": {"Vzz_1e21_V_per_m2": 3.44, "asymmetry": 0.12, "isotope": "2H", "quadrupole_coupling_size_MHz": 0.238, "highest_NQR_line_MHz": 0.185}, "H3": {"Vzz_1e21_V_per_m2": 3.38, "asymmetry": 0.12, "isotope": "2H", "quadrupole_coupling_size_MHz": 0.233, "highest_NQR_line_MHz": 0.182}, "H4": {"Vzz_1e21_V_per_m2": 2.87, "asymmetry": 0.08, "isotope": "2H", "quadrupole_coupling_size_MHz": 0.199, "highest_NQR_line_MHz": 0.153}, "H5": {"Vzz_1e21_V_per_m2": 2.87, "asymmetry": 0.08, "isotope": "2H", "quadrupole_coupling_size_MHz": 0.198, "highest_NQR_line_MHz": 0.153}, "H6": {"Vzz_1e21_V_per_m2": 2.84, "asymmetry": 0.08, "isotope": "2H", "quadrupole_coupling_size_MHz": 0.196, "highest_NQR_line_MHz": 0.151}, "Cd": {"Vzz_1e21_V_per_m2": -8.01, "asymmetry": 0.11}, "C1": {"Vzz_1e21_V_per_m2": 2.09, "asymmetry": 0.38}, "C2": {"Vzz_1e21_V_per_m2": -2.98, "asymmetry": 0.21}, "C3": {"Vzz_1e21_V_per_m2": 2.9, "asymmetry": 0.01}, "C4": {"Vzz_1e21_V_per_m2": 2.37, "asymmetry": 0.23}, "C5": {"Vzz_1e21_V_per_m2": 2.33, "asymmetry": 0.4}, "C6": {"Vzz_1e21_V_per_m2": 2.98, "asymmetry": 0.03}, "I": {"Vzz_1e21_V_per_m2": 20.7, "asymmetry": 0.59, "Vzz_axis": "towards a neighbouring Cd", "isotope": "127I", "quadrupole_coupling_size_MHz": 345, "highest_NQR_line_MHz": 97.6}}}, "ground_state": {"method": "r²SCAN+rVV10", "program": "dft", "energy_above_hull_meV_per_atom": 136, "magnetic_order": "none"}, "notes_on_the_results": {"notes": ["By Löwdin's projections, I's p orbital along the axis of Vzz holds 1.81 electrons, and the two across it 1.92 each on average. These counts move charge from anions to cations, so they compare only between sites with like neighbours, and to about 0.03 electron. In our tests an imbalance of under 0.2 electron followed the gradient poorly."]}, "run_times": {"this_property": ["r²SCAN+rVV10 single point with electric field gradients (58 atoms, 80 k-points): 24 s on 16 vCPUs (AMD EPYC).", "r²SCAN+rVV10 single point (58 atoms, 80 k-points): 43 s on 16 vCPUs (AMD EPYC).", "Together these used 18 vCPU-minutes."]}}